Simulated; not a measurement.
{"material": "amorphous SiO₂/largely crystalline HfO₂ with an oxide layer of 50% Ba and 50% W", "family": "dipole layers between amorphous silica and largely crystalline hafnia", "design": {"dopant": "Ba", "codopant": "W", "share": 50}, "added_cations_1e14_per_cm2": {"Ba": 3.63, "W": 3.63}, "method": "Learned potentials made this structure. NEP89 quenched the two films, and PET-MAD relaxed them, and then, with every mass set to 25 u, melted the middle of the stack at 5000 K, held it at 3200 K for 4.5 ps, cooled it to 1400 K in 9 ps and then to 100 K, and relaxed it. r²SCAN at 500 eV (PAW, Γ point, dipole correction) then relaxed it for up to 12 steps, towards 0.12 eV/Å. Atoms tagged 0 stayed where the potentials put them, and those tagged 2 moved as one body. The undoped stacks' and crystalline oxides' values were calculated beforehand in the DFT code, with the same PAW files. A threshold shift is the vacuum step of a blank, which is the same stack with a layer of HfO₂, less this stack's.", "check_against_measurements": "This method missed its check: for six elements, differences between mean shifts were 0.32 V off, where 0.25 was allowed and predicting no change gives 0.44. That supports a large change's direction, and not its size. The other quantities are unchecked. No measured shift was compared for Ba. No measured shift was compared for W.", "limits": "There is no silicon channel, gate metal or fixed charge, and the layer was put at the interface by hand. The potentials have no explicit long-range electrostatics. PET-MAD's energies favour large dipoles more than r²SCAN's do, so it probably exaggerates differences between layers. The slab's free faces can set its gap. The melt's height is fixed by an assumed volume for each oxide, which the added thickness mostly repeats.", "note": "This is one small glass. Its step scatters from glass to glass by 0.6 to 1.2 V, depending on the layer, so only the mean of many is a prediction. A state's shares are as the DFT code divides it among the atoms, and another division would give other shares.", "zero_of_the_shifts": "The blank only adds HfO₂ to HfO₂, which should shift nothing, yet its vacuum step lies 0.26 ± 0.05 V from that of the stack with no layer, for an unknown cause. So the zero of these shifts is unsure by about that much, and those from the blank were mostly more negative than the measured ones.", "threshold_shift_of_all_cells_V": {"mean": -0.804, "standard_error": 0.086, "cells": 128, "mean_from_the_stack_with_no_layer": -0.54}, "r2SCAN": {"vacuum_step_hafnia_less_silica_eV": -0.216, "slab_gap_eV": 3.176, "highest_filled_state_shares": {"O": 0.96, "Si": 0.0, "Hf": 0.04, "W": 0.0, "Ba": 0.0}, "lowest_empty_state_shares": {"O": 0.4, "Si": 0.04, "Hf": 0.0, "W": 0.56, "Ba": 0.0}, "threshold_shift_V": -1.073, "largest_force_left_eV_per_angstrom": 0.116, "dopants": {"Ba": {"effective_coordination_number": 5.71, "oxygen_bond_angstrom": 2.751, "share_of_its_oxygens_on_Si": 0.36, "share_of_its_oxygens_on_Hf": 0.41}, "W": {"effective_coordination_number": 4.17, "oxygen_bond_angstrom": 1.817, "share_of_its_oxygens_on_Si": 0.18, "share_of_its_oxygens_on_Hf": 0.41}}, "Si_O_Si_bridges": 45, "oxygens_on_one_Si": 6, "O_O_bonds": 0}, "structure_from_the_learned_potentials": {"cell_angstrom": [10.5, 10.5, 30.0], "elements": "O O O Si O Si Si Si Si O O O Si O O Si O O Si O Si O O Si O Si O Si O Si O O O O O Si O O Si O Si O O O O O O Si O O O O O O O Si O Si Si Si Si O Si O O O O O Si O O O O Hf O Hf Hf O O O O O O O O O Hf Hf O O O Hf O Hf O O O O Hf O Hf O O O Hf O Hf Hf O O O O Hf Hf Hf O Hf Hf O Hf O O O Hf Hf Hf O O O Hf O Hf O O O O O O O O Hf O O O O O W W Ba O W Ba O O O O Ba O O O O O O O Ba W O O", "tags": "101001111001011111000011000010001111110101010010000100011110101101010100221221221222211121211122222122112111212212211112111122121221112121111222111111111111111111111111", "positions_angstrom": [[2.065, 4.955, 10.538], [8.64, 5.703, 7.448], [1.985, 9.74, 9.087], [5.654, 4.928, 6.638], [6.681, 10.021, 8.748], [5.375, 0.429, 8.633], [3.735, 2.275, 13.55], [3.256, 4.603, 11.567], [1.343, 4.672, 9.11], [6.353, 4.644, 8.085], [8.553, 8.902, 7.33], [0.441, 2.746, 12.073], [1.719, 0.686, 8.429], [9.222, 1.789, 10.802], [6.905, 5.745, 11.424], [9.339, 2.369, 12.389], [4.356, 9.722, 8.245], [0.518, 7.664, 11.022], [2.967, 1.622, 5.86], [2.766, 3.223, 5.549], [8.082, 9.222, 8.827], [2.188, 3.916, 7.918], [7.622, 7.822, 9.672], [0.219, 2.398, 10.467], [8.873, 7.211, 5.301], [7.969, 4.474, 8.295], [9.904, 9.843, 5.289], [2.728, 4.519, 6.502], [1.747, 9.221, 14.614], [0.227, 0.651, 5.83], [0.451, 7.987, 6.67], [4.494, 1.259, 5.366], [9.155, 3.37, 15.981], [9.306, 9.747, 9.771], [8.425, 4.63, 9.8], [3.215, 8.736, 8.846], [1.371, 1.512, 9.774], [3.803, 6.079, 12.1], [8.563, 2.838, 5.907], [4.241, 3.722, 10.629], [8.208, 5.837, 5.877], [4.949, 1.166, 10.021], [2.876, 1.287, 7.454], [2.973, 0.809, 13.413], [8.455, 3.114, 7.521], [5.592, 3.574, 5.773], [3.0, 3.651, 12.888], [9.53, 8.482, 6.116], [0.432, 0.506, 7.446], [6.58, 5.996, 5.83], [1.726, 0.815, 5.168], [3.632, 7.969, 10.19], [4.114, 5.325, 6.764], [0.811, 6.047, 8.457], [7.326, 1.817, 5.492], [7.116, 7.329, 11.16], [3.447, 8.628, 12.756], [3.069, 9.748, 13.921], [4.134, 7.653, 11.677], [1.43, 6.865, 7.205], [5.204, 2.466, 10.956], [1.761, 5.754, 6.054], [7.608, 4.314, 11.14], [0.151, 3.669, 9.48], [8.563, 4.352, 5.221], [6.671, 3.064, 10.744], [5.712, 1.647, 7.605], [5.728, 7.969, 11.649], [5.797, 2.002, 6.034], [5.056, 2.094, 12.537], [2.737, 7.598, 7.835], [9.898, 2.016, 5.526], [8.18, 3.095, 23.019], [9.654, 10.094, 24.403], [4.303, 9.542, 15.002], [9.656, 3.094, 24.404], [1.817, 8.344, 23.3], [9.536, 8.503, 20.621], [0.45, 4.842, 24.771], [2.93, 6.594, 23.016], [6.544, 6.49, 19.349], [5.651, 6.596, 22.822], [8.509, 1.346, 24.832], [3.258, 4.844, 24.83], [8.178, 6.598, 23.02], [6.903, 10.057, 19.228], [5.548, 3.058, 20.689], [2.632, 8.36, 19.044], [0.449, 8.345, 24.774], [7.296, 5.344, 17.149], [5.65, 10.095, 22.822], [7.942, 8.408, 19.231], [4.298, 4.772, 20.658], [0.041, 6.656, 20.782], [0.404, 3.094, 22.816], [5.698, 1.344, 24.779], [2.932, 3.095, 23.015], [8.51, 8.347, 24.832], [4.404, 3.093, 24.406], [4.257, 8.666, 20.434], [7.067, 1.346, 23.307], [3.257, 1.345, 24.829], [1.698, 7.926, 17.161], [9.163, 6.489, 19.017], [7.069, 4.846, 23.306], [9.284, 3.412, 18.655], [5.2, 6.891, 20.783], [10.394, 7.161, 17.464], [0.401, 10.093, 22.817], [9.563, 4.761, 20.841], [0.402, 6.595, 22.817], [8.51, 4.847, 24.831], [5.306, 5.376, 17.94], [7.065, 8.346, 23.309], [1.819, 4.843, 23.3], [5.158, 6.333, 16.196], [2.611, 4.925, 19.466], [5.626, 10.331, 20.647], [0.616, 5.111, 16.828], [4.401, 10.094, 24.407], [1.592, 8.235, 21.082], [6.248, 0.341, 16.438], [1.276, 6.558, 19.163], [7.991, 4.843, 19.499], [1.818, 1.345, 23.3], [9.654, 6.595, 24.403], [1.672, 10.072, 19.098], [5.699, 4.844, 24.776], [1.544, 1.402, 21.247], [4.402, 6.593, 24.406], [5.653, 3.094, 22.822], [0.414, 10.222, 20.661], [7.126, 5.537, 14.383], [6.741, 8.284, 21.17], [3.256, 8.344, 24.828], [3.92, 6.596, 18.969], [0.449, 1.346, 24.771], [6.757, 1.45, 21.261], [1.579, 4.908, 21.213], [9.702, 1.239, 20.316], [0.18, 2.925, 20.662], [2.929, 10.095, 23.016], [8.178, 10.096, 23.019], [5.697, 8.344, 24.781], [9.459, 8.845, 17.89], [6.809, 8.164, 17.366], [5.58, 9.244, 16.414], [10.407, 3.464, 17.187], [10.145, 10.394, 15.299], [10.428, 9.889, 12.522], [7.233, 6.62, 15.731], [2.821, 6.708, 15.202], [6.531, 8.215, 14.985], [4.214, 2.546, 15.03], [3.721, 4.184, 17.887], [4.527, 1.424, 20.0], [6.872, 2.877, 14.84], [8.47, 3.798, 12.408], [4.233, 9.226, 17.661], [8.342, 7.926, 12.113], [1.34, 3.368, 19.017], [9.042, 7.014, 15.864], [6.932, 4.668, 21.216], [0.83, 2.008, 16.691], [3.31, 1.553, 17.611], [9.799, 8.811, 11.341], [8.886, 1.531, 13.642], [6.314, 3.717, 18.906]]}, "structure_after_r2SCAN": {"cell_angstrom": [10.5, 10.5, 30.0], "elements": "O O O Si O Si Si Si Si O O O Si O O Si O O Si O Si O O Si O Si O Si O Si O O O O O Si O O Si O Si O O O O O O Si O O O O O O O Si O Si Si Si Si O Si O O O O O Si O O O O Hf O Hf Hf O O O O O O O O O Hf Hf O O O Hf O Hf O O O O Hf O Hf O O O Hf O Hf Hf O O O O Hf Hf Hf O Hf Hf O Hf O O O Hf Hf Hf O O O Hf O Hf O O O O O O O O Hf O O O O O W W Ba O W Ba O O O O Ba O O O O O O O Ba W O O", "tags": "101001111001011111000011000010001111110101010010000100011110101101010100221221221222211121211122222122112111212212211112111122121221112121111222111111111111111111111111", "positions_angstrom": [[2.157, 5.054, 10.489], [8.64, 5.703, 7.448], [1.998, 9.738, 9.076], [5.654, 4.928, 6.638], [6.681, 10.021, 8.748], [5.393, 0.454, 8.654], [3.805, 2.454, 13.497], [3.357, 4.736, 11.513], [1.378, 4.694, 9.119], [6.353, 4.644, 8.085], [8.553, 8.902, 7.33], [0.532, 2.793, 12.112], [1.719, 0.686, 8.429], [9.282, 1.842, 10.877], [6.964, 5.799, 11.398], [9.421, 2.478, 12.442], [4.355, 9.778, 8.224], [0.626, 7.817, 11.06], [2.967, 1.622, 5.86], [2.766, 3.223, 5.549], [8.082, 9.222, 8.827], [2.188, 3.916, 7.918], [7.651, 7.831, 9.655], [0.284, 2.413, 10.52], [8.873, 7.211, 5.301], [7.969, 4.474, 8.295], [9.904, 9.843, 5.289], [2.728, 4.519, 6.502], [1.828, 9.387, 14.415], [0.227, 0.651, 5.83], [0.451, 7.987, 6.67], [4.494, 1.259, 5.366], [9.31, 3.967, 15.729], [9.303, 9.796, 9.742], [8.486, 4.677, 9.77], [3.241, 8.756, 8.81], [1.392, 1.504, 9.784], [3.878, 6.214, 12.058], [8.563, 2.838, 5.907], [4.353, 3.844, 10.584], [8.208, 5.837, 5.877], [5.008, 1.237, 10.032], [2.876, 1.287, 7.454], [3.002, 1.028, 13.294], [8.455, 3.114, 7.521], [5.592, 3.574, 5.773], [3.07, 3.804, 12.819], [9.53, 8.482, 6.116], [0.432, 0.506, 7.446], [6.58, 5.996, 5.83], [1.726, 0.815, 5.168], [3.757, 7.977, 10.099], [4.114, 5.325, 6.764], [0.811, 6.047, 8.457], [7.326, 1.817, 5.492], [7.188, 7.382, 11.167], [3.515, 8.849, 12.564], [3.14, 9.951, 13.748], [4.221, 7.773, 11.614], [1.43, 6.865, 7.205], [5.287, 2.565, 10.935], [1.761, 5.754, 6.054], [7.692, 4.383, 11.126], [0.212, 3.692, 9.548], [8.563, 4.352, 5.221], [6.772, 3.119, 10.728], [5.712, 1.647, 7.605], [5.815, 8.055, 11.638], [5.797, 2.002, 6.034], [5.142, 2.248, 12.519], [2.737, 7.598, 7.835], [9.898, 2.016, 5.526], [8.291, 3.704, 22.793], [9.765, 10.703, 24.177], [4.402, 9.789, 14.778], [9.766, 3.703, 24.177], [1.927, 8.953, 23.074], [9.661, 9.107, 20.374], [0.56, 5.451, 24.545], [3.04, 7.203, 22.79], [6.647, 7.066, 19.155], [5.761, 7.205, 22.596], [8.619, 1.954, 24.606], [3.368, 5.453, 24.604], [8.289, 7.206, 22.794], [7.011, 10.633, 18.961], [5.663, 3.639, 20.481], [2.731, 8.938, 18.837], [0.56, 8.954, 24.548], [7.412, 5.874, 16.984], [5.76, 10.703, 22.596], [8.049, 8.984, 18.997], [4.42, 5.354, 20.386], [0.139, 7.244, 20.569], [0.514, 3.702, 22.589], [5.809, 1.953, 24.553], [3.043, 3.703, 22.789], [8.62, 8.955, 24.606], [4.514, 3.702, 24.18], [4.377, 9.277, 20.208], [7.178, 1.954, 23.081], [3.367, 1.954, 24.603], [1.777, 8.476, 16.966], [9.255, 7.071, 18.815], [7.179, 5.454, 23.08], [9.398, 3.983, 18.417], [5.306, 7.498, 20.567], [10.499, 7.675, 17.256], [0.511, 10.702, 22.59], [9.68, 5.346, 20.61], [0.512, 7.204, 22.591], [8.621, 5.456, 24.605], [5.418, 5.949, 17.76], [7.176, 8.955, 23.083], [1.93, 5.452, 23.074], [5.29, 6.902, 16.014], [2.705, 5.516, 19.233], [5.768, 10.922, 20.42], [0.789, 5.652, 16.614], [4.511, 10.703, 24.18], [1.712, 8.837, 20.842], [6.346, 0.764, 16.122], [1.365, 7.13, 18.951], [8.1, 5.412, 19.269], [1.928, 1.954, 23.073], [9.765, 7.204, 24.177], [1.781, 10.666, 18.844], [5.809, 5.452, 24.55], [1.664, 2.006, 21.008], [4.512, 7.202, 24.18], [5.764, 3.702, 22.595], [0.542, 10.824, 20.434], [7.249, 5.906, 14.233], [6.857, 8.894, 20.935], [3.367, 8.953, 24.602], [4.011, 7.19, 18.77], [0.56, 1.954, 24.545], [6.885, 2.045, 21.026], [1.701, 5.504, 20.986], [9.825, 1.828, 20.073], [0.295, 3.511, 20.444], [3.039, 10.704, 22.79], [8.288, 10.704, 22.793], [5.808, 8.953, 24.555], [9.58, 9.384, 17.637], [6.962, 8.66, 17.143], [5.693, 9.662, 16.185], [10.533, 4.014, 16.963], [10.383, 10.731, 15.34], [10.399, 10.063, 12.475], [7.374, 7.078, 15.506], [2.864, 6.973, 15.104], [6.713, 8.655, 14.746], [4.268, 2.762, 14.97], [3.8, 4.807, 17.609], [4.644, 2.007, 19.802], [6.972, 3.189, 14.858], [8.582, 3.923, 12.387], [4.368, 9.735, 17.448], [8.418, 7.986, 12.091], [1.446, 3.95, 18.79], [9.181, 7.472, 15.636], [7.05, 5.25, 20.989], [0.929, 2.536, 16.502], [3.375, 2.101, 17.485], [9.847, 8.916, 11.328], [8.94, 1.726, 13.73], [6.421, 4.271, 18.686]]}, "run_times": ["melt and quench of 2 cells with the learned potential PET-MAD, 64 runs (168 atoms): 2,217 to 6,016 s each on 4 vCPUs (AMD EPYC, Intel Xeon).", "r²SCAN relaxation, 128 runs (168 atoms): 144 to 1,282 s each on 16 vCPUs (AMD EPYC, Intel Xeon).", "HSE06 single point, 4 runs (168 atoms): 447 to 1,241 s each on 16 vCPUs (AMD EPYC, Intel Xeon)."]}